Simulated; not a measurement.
{"material": "P6₃/mmc Hf(0001) on P-42₁c Pd₄S(100)", "family": "joints between two conductors", "design": {"substrate": "Pd4S", "film": "Hf", "fit": 1}, "method": "One abrupt interface between two stoichiometric slabs in vacuum, at 0 K, with the film strained to the substrate. Indices are on the axes of each space group's standard setting. Each crystal was relaxed beforehand in r²SCAN+rVV10 in VASP. The learned potential PET-MAD ranked its faces and endings, and with D3 chose the arrangement, and but for magnetic metals and some other magnets set the film's thinning and inner displacements and each slab's far face, which DFT holds as they are. r²SCAN+rVV10 in our DFT code (PAW, 480 eV, dipole correction) relaxed up to 6 Å on each side of the interface, and the same atoms of each slab alone, for up to three pairs of endings. The values are those of the pair with the highest work of separation less the cost of its two cuts, which is the potential's less what the bare slabs gain in DFT.", "check_against_measurements": {"summary": "The works were compared with published values for 30 pairs. The 6 pairs of solid elements, whose values rest on estimated surface energies, were 0.27 J/m² off (root mean square), but the 24 of a metal on a carbide, nitride or boride, mostly measured as liquid drops and then raised by 28% (the median by which the solid metals' calculated surface energies exceed their liquids' measured surface tensions), were 1.3 J/m² too high on average, and their differences hardly beat predicting none (1.15 against 1.26 J/m²). The work functions of 41 faces, nearly all of elements, were 0.31 eV off, and 0.11 eV too low on average. Works between other compounds, and the distance, are unchecked. About a fifth of the library was added after this comparison: most of its magnets, ordered alloys and semimetals, every crystal of over 24 atoms, and those with Pr, Nd or a noble gas.", "properties": {"work of separation": {"bar": "missed, with an error in a change of 1.18 J/m², against a bar of 0.45 and 1.44 for predicting no change", "least_change_taken_as_resolved": "1.45 J/m²"}, "contact potential": {"bar": "missed, with an error in a change of 0.41 eV, against a bar of 0.30 and 0.82 for predicting no change", "least_change_taken_as_resolved": "0.45 eV"}}}, "warnings": ["Nothing tests how far the two crystals would react in time, or whether this interface could be grown. Other faces, endings or oxygen contents can give very different values."], "substrate": {"formula": "Pd4S", "space_group": "P-42_1c", "lattice_lengths_A": [5.136, 5.136, 5.599], "face": "(100)", "cells_in_the_ending": 1, "outer_planes_before_relaxing": "Pd, Pd₂ at 0.5 Å, Pd at 1.1 Å, S at 1.8 Å", "on_the_relaxed_bare_face": "each element's outermost atom lies at a depth of 0.0 Å for Pd and 1.3 Å for S", "bare_work_function_eV": 4.9}, "film": {"formula": "Hf", "space_group": "P6_3/mmc", "lattice_lengths_A": [3.183, 3.183, 5.022], "face": "(0001)", "cells_in_the_ending": 1, "outer_planes_before_relaxing": "Hf, Hf at 2.5 Å", "note": "The lattice lengths are the unstrained crystal's, and the bare levels the strained film's.", "bare_work_function_eV": 4.65}, "fit": "10 cells of Hf(0001) on 3 of Pd₄S(100), with [1-100] along [001], in 86.3 Å² and 125 atoms; the film is strained by +1.6% and −3.2% in the plane and +0.1% along its normal", "values": {"work_of_separation_J_per_m2": 5.12, "shortest_distance_across_A": 2.57, "contact_potential_eV": -0.25}, "standard_errors": {}, "definitions": {"work_of_separation_J_per_m2": "The energy to part the interface into two relaxed slabs, with the film still strained.", "shortest_distance_across_A": "The shortest distance between an atom of the substrate and one of the film.", "contact_potential_eV": "The film's work function less the substrate's, on the bare faces that join."}, "search": ["the learned potential PET-MAD, with D3's dispersion, relaxed 32 placings of 2 pairs of endings, and has a work of separation of 4.91 J/m² for this one", "Pd₄S ends, before relaxing and in one cell of its face, in Pd, Pd₂ at 0.5 Å, Pd at 1.1 Å, S at 1.8 Å", "Hf ends, before relaxing and in one cell of its face, in Hf, Hf at 2.5 Å"], "other_endings": ["in the same DFT with Pd₄S ending in S, Pd at 0.8 Å, Pd₂ at 1.3 Å, Pd at 1.8 Å, which ranks 1.02 J/m² behind: contact potential −0.75 eV and work of separation 4.10 J/m², with a bare work function of 5.40 eV for Pd₄S and Hf–S nearest across (its joined cell's furthest atom, of Pd, moved 0.89 Å; less sure, for the start of a reaction or of mixing and a slab that may have changed form)"], "bonding": "shortest distance across 2.57 Å (Hf–Pd, the film's atom first); contacts within 1.17 times their covalent radii and 0.7 Å of both atoms' shortest: Hf–Pd 40.6 per nm² at 2.57–3.27 Å", "structure": {"cell_A": [[0.0, 5.599, 0.0], [-15.407, 0.0, 0.0], [0.0, 0.0, 38.4]], "symbols": "S Pd Pd Pd Pd S Pd Pd Pd Pd S Pd Pd Pd Pd S Pd Pd Pd Pd S Pd Pd Pd Pd S Pd Pd Pd Pd S Pd Pd Pd Pd S Pd Pd Pd Pd S Pd Pd Pd Pd S Pd Pd Pd Pd S Pd Pd Pd Pd S Pd Pd Pd Pd S Pd Pd Pd Pd S Pd Pd Pd Pd S Pd Pd Pd Pd Hf Hf Hf Hf Hf Hf Hf Hf Hf Hf Hf Hf Hf Hf Hf Hf Hf Hf Hf Hf Hf Hf Hf Hf Hf Hf Hf Hf Hf Hf Hf Hf Hf Hf Hf Hf Hf Hf Hf Hf Hf Hf Hf Hf Hf Hf Hf Hf Hf Hf", "substrate_atoms": 75, "positions_from_the_learned_potential_A": [[-7.56, 3.04, 7.24], [-6.4, 4.87, 8.13], [-5.79, 2.09, 8.34], [-8.35, 1.23, 8.52], [-8.96, 4.01, 8.8], [-10.12, 0.28, 9.66], [-6.73, 3.66, 10.5], [-6.88, 0.85, 10.93], [-9.47, 2.11, 11.08], [-9.19, 4.85, 11.51], [-7.68, 2.81, 12.36], [-6.33, 4.72, 13.05], [-5.89, 1.92, 13.48], [-8.46, 0.88, 13.66], [-8.91, 3.73, 14.06], [-10.3, 0.01, 14.86], [-6.44, 3.7, 15.52], [-6.93, 0.89, 16.02], [-9.51, 1.88, 16.13], [-9.09, 4.72, 16.71], [-7.68, 2.82, 17.17], [-6.5, 4.77, 18.09], [-6.5, 1.76, 19.05], [-8.94, 0.57, 19.14], [-8.83, 3.38, 19.22], [-2.42, 3.04, 7.24], [-1.26, 4.87, 8.13], [-0.65, 2.09, 8.34], [-3.21, 1.23, 8.52], [-3.83, 4.01, 8.8], [-4.98, 0.28, 9.66], [-1.59, 3.66, 10.5], [-1.74, 0.85, 10.93], [-4.34, 2.11, 11.08], [-4.06, 4.85, 11.51], [-2.54, 2.81, 12.36], [-1.19, 4.72, 13.05], [-0.76, 1.92, 13.48], [-3.33, 0.88, 13.66], [-3.77, 3.69, 14.09], [-5.09, 0.01, 14.87], [-1.44, 3.67, 15.72], [-1.8, 0.78, 16.2], [-4.4, 1.87, 16.37], [-3.96, 4.68, 16.71], [-2.52, 2.64, 17.47], [-1.68, 4.5, 18.68], [-0.64, 1.42, 18.82], [-3.94, 0.7, 19.06], [-4.29, 3.47, 19.17], [-12.69, 3.04, 7.24], [-11.53, 4.87, 8.13], [-10.92, 2.09, 8.34], [-13.49, 1.23, 8.52], [-14.1, 4.01, 8.8], [-15.26, 0.28, 9.66], [-11.86, 3.66, 10.5], [-12.02, 0.85, 10.93], [-14.61, 2.11, 11.08], [-14.33, 4.85, 11.51], [-12.82, 2.81, 12.36], [-11.46, 4.72, 13.05], [-11.03, 1.92, 13.48], [-13.6, 0.88, 13.66], [-14.03, 3.72, 14.1], [-0.05, 0.0, 14.83], [-11.62, 3.75, 15.68], [-12.16, 0.86, 16.03], [-14.75, 1.91, 16.25], [-14.33, 4.79, 16.7], [-12.98, 2.88, 17.24], [-11.26, 4.7, 19.03], [-11.09, 2.01, 18.28], [-13.43, 0.79, 19.06], [-14.24, 3.67, 19.16], [-12.76, 4.92, 31.16], [-11.22, 0.31, 28.73], [-12.76, 4.88, 26.16], [-11.24, 0.35, 23.62], [-12.79, 4.85, 21.19], [-0.44, 4.92, 31.16], [-14.3, 0.31, 28.73], [-0.44, 4.88, 26.16], [-14.32, 0.26, 23.66], [-0.41, 5.0, 20.97], [-14.3, 2.12, 31.16], [-12.76, 3.11, 28.73], [-14.3, 2.08, 26.16], [-12.73, 3.09, 23.62], [-14.35, 2.07, 21.24], [-3.52, 4.92, 31.16], [-1.98, 0.31, 28.73], [-3.52, 4.88, 26.16], [-1.94, 0.43, 23.54], [-3.48, 4.89, 21.24], [-1.98, 2.12, 31.16], [-0.44, 3.11, 28.73], [-1.98, 2.08, 26.16], [-0.5, 3.19, 23.55], [-2.05, 2.2, 20.81], [-6.6, 4.92, 31.16], [-5.06, 0.31, 28.73], [-6.6, 4.88, 26.16], [-5.09, 0.27, 23.65], [-6.56, 4.81, 20.68], [-5.06, 2.12, 31.16], [-3.52, 3.11, 28.73], [-5.06, 2.08, 26.16], [-3.48, 3.09, 23.67], [-5.04, 2.04, 21.29], [-9.68, 4.92, 31.16], [-8.14, 0.31, 28.73], [-9.68, 4.88, 26.16], [-8.1, 0.26, 23.69], [-9.69, 4.83, 21.3], [-8.14, 2.12, 31.16], [-6.6, 3.11, 28.73], [-8.14, 2.08, 26.16], [-6.6, 3.17, 23.62], [-8.1, 2.0, 21.32], [-11.22, 2.12, 31.16], [-9.68, 3.11, 28.73], [-11.22, 2.08, 26.16], [-9.72, 3.05, 23.68], [-11.19, 2.03, 20.85]], "relaxed_positions_A": [[-7.56, 3.04, 7.24], [-6.4, 4.87, 8.13], [-5.79, 2.09, 8.34], [-8.35, 1.23, 8.52], [-8.96, 4.01, 8.8], [-10.12, 0.28, 9.66], [-6.73, 3.66, 10.5], [-6.88, 0.85, 10.93], [-9.47, 2.11, 11.08], [-9.19, 4.85, 11.51], [-7.68, 2.81, 12.36], [-6.33, 4.72, 13.05], [-5.89, 1.92, 13.48], [-8.46, 0.88, 13.66], [-8.9, 3.72, 14.08], [-10.29, 0.02, 14.86], [-6.42, 3.71, 15.52], [-6.95, 0.88, 16.03], [-9.53, 1.86, 16.17], [-9.1, 4.7, 16.7], [-7.68, 2.83, 17.14], [-6.51, 4.75, 18.13], [-6.52, 1.76, 19.07], [-8.95, 0.58, 19.11], [-8.84, 3.38, 19.2], [-2.42, 3.04, 7.24], [-1.26, 4.87, 8.13], [-0.65, 2.09, 8.34], [-3.21, 1.23, 8.52], [-3.83, 4.01, 8.8], [-4.98, 0.28, 9.66], [-1.59, 3.66, 10.5], [-1.74, 0.85, 10.93], [-4.34, 2.11, 11.08], [-4.06, 4.85, 11.51], [-2.54, 2.81, 12.36], [-1.19, 4.72, 13.05], [-0.76, 1.92, 13.48], [-3.33, 0.88, 13.66], [-3.78, 3.69, 14.08], [-5.1, 0.04, 14.86], [-1.46, 3.64, 15.67], [-1.82, 0.75, 16.2], [-4.41, 1.85, 16.36], [-3.99, 4.66, 16.69], [-2.53, 2.66, 17.46], [-1.74, 4.56, 18.73], [-0.62, 1.48, 18.86], [-3.98, 0.68, 19.07], [-4.28, 3.46, 19.16], [-12.69, 3.04, 7.24], [-11.53, 4.87, 8.13], [-10.92, 2.09, 8.34], [-13.49, 1.23, 8.52], [-14.1, 4.01, 8.8], [-15.26, 0.28, 9.66], [-11.86, 3.66, 10.5], [-12.02, 0.85, 10.93], [-14.61, 2.11, 11.08], [-14.33, 4.85, 11.51], [-12.82, 2.81, 12.36], [-11.46, 4.72, 13.05], [-11.03, 1.92, 13.48], [-13.6, 0.88, 13.66], [-14.04, 3.72, 14.12], [-0.05, 0.02, 14.84], [-11.58, 3.73, 15.62], [-12.18, 0.83, 16.04], [-14.78, 1.9, 16.24], [-14.44, 4.76, 16.77], [-12.98, 2.89, 17.14], [-11.25, 4.72, 19.03], [-11.15, 2.03, 18.31], [-13.46, 0.74, 19.09], [-13.97, 3.59, 19.19], [-12.75, 4.89, 31.14], [-11.21, 0.28, 28.71], [-12.75, 4.85, 26.15], [-11.21, 0.35, 23.61], [-12.74, 4.87, 21.23], [-0.43, 4.89, 31.14], [-14.29, 0.28, 28.71], [-0.42, 4.85, 26.15], [-14.32, 0.21, 23.64], [-0.36, 4.93, 20.92], [-14.29, 2.09, 31.14], [-12.75, 3.08, 28.71], [-14.29, 2.05, 26.15], [-12.71, 3.05, 23.61], [-14.34, 2.05, 21.25], [-3.51, 4.89, 31.14], [-1.97, 0.28, 28.71], [-3.51, 4.85, 26.15], [-1.91, 0.4, 23.52], [-3.45, 4.9, 21.22], [-1.97, 2.09, 31.14], [-0.42, 3.08, 28.71], [-1.97, 2.05, 26.15], [-0.5, 3.17, 23.52], [-2.02, 2.14, 20.91], [-6.59, 4.89, 31.14], [-5.05, 0.28, 28.71], [-6.59, 4.85, 26.15], [-5.08, 0.22, 23.61], [-6.53, 4.85, 20.73], [-5.05, 2.09, 31.14], [-3.51, 3.08, 28.71], [-5.05, 2.05, 26.15], [-3.46, 3.05, 23.65], [-5.05, 2.05, 21.28], [-9.67, 4.89, 31.14], [-8.13, 0.28, 28.71], [-9.67, 4.85, 26.15], [-8.06, 0.21, 23.65], [-9.67, 4.85, 21.27], [-8.13, 2.09, 31.14], [-6.59, 3.08, 28.71], [-8.13, 2.05, 26.15], [-6.58, 3.15, 23.62], [-8.11, 2.02, 21.32], [-11.21, 2.09, 31.14], [-9.67, 3.08, 28.71], [-11.21, 2.05, 26.15], [-9.73, 3.02, 23.65], [-11.21, 2.07, 20.9]], "largest_force_eV_per_A": 0.072}, "run_times": ["structure search with the learned potential PET-MAD and D3 (125 atoms): 290 s on 16 vCPUs (AMD EPYC).", "r²SCAN+rVV10 relaxation of a slab in our DFT code, 5 runs (50 to 125 atoms): 184 to 1,419 s each on 16 vCPUs (AMD EPYC, Intel Xeon).", "r²SCAN+rVV10 single point of a slab in our DFT code, 5 runs (50 to 125 atoms): 136 to 430 s each on 16 vCPUs (AMD EPYC)."]}